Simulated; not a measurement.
{"formula": "SiO2", "space_group": "I-43m", "property": "effective masses", "method": {"name": "r²SCAN without spin–orbit coupling or phonons, as the bare bands' conductivity masses, averaged over each edge's carriers at 300 K", "program": "The DFT code and BoltzTraP2 26.3.1", "known_error": "We have no test on bands as narrow as its holes', whose masses depend strongly on the functional, and whose real carriers often hop as small polarons, while in our tests the electrons' masses of 12 semiconductors were 8% off HSE06's."}, "notes": ["The distance to the next band is the least at one k-point, among the states within 0.1 eV of the edge.", "The remaining notes are on the crystal's structure and ground state.", "A crystal with this formula and space group has been made, but this one began from another, predicted structure, and needn't have the same arrangement of atoms.", "The gap in r²SCAN is typically 20 to 30% too narrow, by our tests."], "caution": "The crystal's structure or ground state is in some doubt; see the notes after the results.", "values": {"electron_mass_mₑ": 0.63, "electron_density_of_states_mass_mₑ": 0.62, "effective_density_of_conduction_states_at_300_K_per_cm3": 1.2e+19, "conduction_bottom_at": "Γ", "distance_to_the_next_conduction_band_eV": 2.98, "hole_mass_mₑ": 15, "hole_density_of_states_mass_mₑ": 18, "effective_density_of_valence_states_at_300_K_per_cm3": 1.9e+21, "valence_top_at": "H", "distance_to_the_next_valence_band_eV": 0.0}, "measured": ["Measured on SiO2 (amorphous): electron mass 0.5 m_e (film, tunnelling effective mass, thermally grown thin oxide, Fowler-Nordheim tunnelling)."], "structure": {"cell": {"a": 8.773}, "sites": [["Si", "12d", 0.25, 0.5, 0], ["O", "24g", 0.1452, 0.1452, 0.4596]], "relaxed_in": "r²SCAN", "starting_structure": "a calculated one from the Open Quantum Materials Database"}, "ground_state": {"method": "r²SCAN", "program": "dft", "energy_above_hull_meV_per_atom": 16, "magnetic_order": "none"}, "notes_on_the_results": {"notes": ["Three bands meet at the valence top, to within 5 meV.", "The remaining notes are on the crystal's structure and ground state.", "The crystal lies 16 meV per atom above another structure of this formula, a measured one (COD 9005017) in space group P3_221."]}, "run_times": {"this_property": ["r²SCAN single point with band energies, 2 runs (18 atoms, 3×3×3 k-mesh): 16 s (bands at 16 k-points) and 16 s (bands at 22 k-points) on 4 vCPUs (Intel Xeon).", "r²SCAN single point with band energies, 3 runs (18 atoms, 3×3×3 k-mesh): from 31 s (bands at 95 k-points) to 40 s (bands at 320 k-points) on 16 vCPUs (Intel Xeon), summing to 1.8 min.", "BoltzTraP2, band interpolation and Boltzmann transport (18 atoms, 5 bands, 93 irreducible k-points): 4 s on 4 vCPUs (AMD EPYC).", "Together these used 32 vCPU-minutes."]}}